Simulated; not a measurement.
{"formula": "Li2C2", "space_group": "Immm", "property": "dielectric response", "method": {"name": "r²SCAN perturbation theory, at 0 K", "program": "dft", "known_error": "In our tests against measurements, in r²SCAN, electronic permittivities of main-group and closed-shell compounds were typically 4% too high (65 crystals), and static ones under 20 were 4% off (85, mostly measured at room temperature)."}, "notes": ["The indices and the reflectance, at normal incidence, hold well below the gap and above the vibrations, and the polarisability is by Clausius and Mossotti's relation. A single permittivity is a mean over directions, and the single index and the reflectance follow from the mean electronic permittivity. The principal indices are listed lowest first, and the birefringence is their spread.", "Tensors have x along a and y in the plane of a and b, and a Born tensor is that of the atom at its site's listed position, with a row for each direction of the field.", "The listed frequencies are harmonic, at Γ and transverse, with each degenerate set given once. Stability away from Γ wasn't calculated.", "The remaining notes are on the crystal's structure and ground state.", "The gap in r²SCAN is typically 20 to 30% too narrow, by our tests."], "structure": {"cell": {"a": 3.611, "b": 4.822, "c": 5.358}, "sites": [["Li", "4i", 0, 0, 0.2387], ["C", "4g", 0, 0.3705, 0]], "relaxed_in": "r²SCAN", "starting_structure": "a measured one from the Crystallography Open Database"}, "values": {"static_permittivity": 6.1, "electronic_permittivity": 3.14, "ionic_permittivity": 2.96, "refractive_index": 1.77, "principal_refractive_indices": [1.678, 1.734, 1.896], "birefringence": 0.218, "reflectance_below_the_gap": 0.077, "electronic_polarisability_Å3_per_formula_unit": 4.63, "static_permittivity_tensor": [[6.17, 0, 0], [0, 5.83, 0], [0, 0, 6.31]], "electronic_permittivity_tensor": [[2.82, 0, 0], [0, 3.59, 0], [0, 0, 3.01]], "born_charges_e": [{"site": "Li", "mean": 0.94, "tensor": [[0.97, 0, 0], [0, 0.91, 0], [0, 0, 0.95]]}, {"site": "C", "mean": -0.94, "tensor": [[-0.97, 0, 0], [0, -0.91, 0], [0, 0, -0.95]]}], "infrared_active_frequencies_cm-1": [364, 366, 420], "permittivity_that_each_adds": [1.1, 1.12, 0.75], "other_optical_frequencies_cm-1": [298, 311, 343, 406, 460, 1930], "highest_polar_longitudinal_frequency_cm-1": 542}, "measured": ["The measured highest Raman-active phonon that isn't an LO mode is 1872 cm⁻¹, at room temperature, by Raman scattering, on a powder (Konar, thesis, 2012).", "A measured frequency includes anharmonicity, which a harmonic one leaves out, and a mode that the measurement doesn't see can lie higher."], "ground_state": {"method": "r²SCAN", "program": "dft", "energy_above_hull_meV_per_atom": 11, "magnetic_order": "none"}, "notes_on_the_results": {"notes": ["Of the 2.96 that the ions add to the mean permittivity, 1.12 comes from the vibration at 366 cm⁻¹ (kinetic energy 63% Li and 37% C), 1.10 from that at 364 cm⁻¹ (63% Li and 37% C) and 0.75 from that at 420 cm⁻¹ (63% Li and 37% C). The polar vibrations' mean frequency, weighted by what each adds and taken over inverse squares, is 377 cm⁻¹.", "The lowest optical vibration's kinetic energy is 100% C, and the highest one's 100% C.", "The structure's symmetry forbids piezoelectricity."]}, "run_times": {"this_property": ["r²SCAN DFPT Γ-point phonons, permittivity and Born charges with their ground state (4 atoms, 256 k-points, further k-points of its own for the field's response): 11 s on 4 vCPUs (AMD EPYC)."]}}